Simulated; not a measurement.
{"formula": "Co2Si", "space_group": "Pnma", "property": "relaxed structure and ground state", "method": {"name": "PBE", "program": "VASP 6.6.1", "in_general": "The crystal is relaxed with density functional theory in VASP, a plane-wave PAW code, using PBE, a GGA functional, with spin. DFT starts from a learned potential's guess (PET-MAD or PET-OMat) where that lies near the starting structure, and from the starting structure too where the guess goes far. A few collinear magnetic orders are tried wherever a moment survives, and the relaxation keeps the starting symmetry unless such an order lowers it. All this is at 0 K, for perfectly ordered crystals, without zero-point energy, spin–orbit coupling, a Hubbard U or long-range dispersion forces. VASP gives the energies, forces and stresses, and our own optimiser moves the atoms and the cell, with the stress corrected for the finite cutoff."}, "values": {"volume_Å3_per_atom": 10.64, "density_g_per_cm3": 7.59, "formation_energy_eV_per_atom": -0.444, "band_gap_eV": 0.0, "magnetic_order": "ferromagnetic", "net_spin_moment_μB_per_formula_unit": 0.61, "largest_atomic_spin_moment_μB": 0.44}, "structure": {"cell": {"a": 4.884, "b": 3.712, "c": 7.042}, "sites": [["Co", "4c", 0.0363, 0.25, 0.2175], ["Co", "4c", 0.1733, 0.25, 0.5647], ["Si", "4c", 0.2026, 0.25, 0.8944]], "relaxed_in": "PBE", "starting_structure": "a measured one from the Crystallography Open Database", "before_relaxation": {"space_group": "Pnma", "cell": {"a": 4.918, "b": 3.738, "c": 7.109}, "sites": [["Co", "4c", 0.038, 0.25, 0.218], ["Co", "4c", 0.174, 0.25, 0.562], ["Si", "4c", 0.202, 0.25, 0.889]]}}, "measured": ["Measured at an unlisted temperature: a = 4.918 Å, b = 3.738 Å and c = 7.109 Å (Wyckoff, Crystal Structures, volume 1, 1963; COD 9009209). The relaxed volume is 2.3% smaller. In the measured cell, the relaxed fractional coordinates put every atom within 0.04 Å of its measured place."], "notes_on_the_results": {"notes": ["Relaxed Co₂Si: space group Pnma, 12 atoms in the primitive cell, 10.64 Å³ per atom, 7.59 g/cm³", "Neighbours: Co1 has 5 Si (2 at 2.33, 1 at 2.42 and 2 at 2.57 Å) and 8 Co at 2.48 to 2.66 Å. Co2 has 5 Si at 2.29 to 2.60 Å and 8 Co at 2.53 to 2.67 Å. Si has 10 Co at 2.29 to 2.60 Å. The shortest Si–Si distance is 3.09 Å.", "Formation energy: −0.444 eV per atom, from ferromagnetic hcp Co (space group P6_3/mmc) and Si (space group Fd-3m).", "Magnetism: undecided, since the lowest states are too close to rank with confidence. One has opposed spins and no net moment, and the results here are for another, which is ferromagnetic, with a net moment of 0.61 μB per formula unit (μ₀M = 0.224 T). The moments within atomic spheres, whose radii are about 0.4 of each atom's shortest bond and so grow with it, are Co1 0.44, Co2 0.25 μB. DFT often gives a metal weak moments that the real one lacks, so these may not be real.", "This is the lowest state found from 53 collinear starts. On the structure relaxed from parallel spins, rougher runs with fewer k-points give the states these energies in meV per Co, by the share of Co1–Co1 pairs that are opposed: parallel, 0; half at 3.60 Å and all at 7.03 Å (0.2 μB on only half of the Co), +4.9; half at 3.60 Å and none at 7.03 Å (0.3 μB on only half of the Co), +5.4; no moments, +6.3. With each relaxed and with the full k-points, the best other state lies 4.6 meV per Co higher.", "Band gap (PBE): none, so it is a metal. The density of states at the Fermi level, averaged over about 0.1 eV, is 0.87 per eV per atom. Its spin polarisation is 7%, in favour of the minority spin."]}, "run_times": {"this_calculation": ["VASP, PBE single point, 49 runs (12 atoms): from 35 s (180 k-points, light settings) to 6.1 min (384 k-points, spin-polarised) on 16 vCPUs, summing to 2.6 h.", "VASP, PBE single point, 8 runs (24 atoms, spin-polarised, light settings): from 6.0 min to 9.7 min (both of those: 90 k-points) on 32 vCPUs (AMD EPYC), summing to 62 min.", "The learned potential PET-OMat, finite-difference Hessian to precondition DFT's relaxation, 5 runs: from 9 s (24 atoms) to 12 s (12 atoms) on 4 vCPUs (AMD EPYC), summing to 53 s.", "VASP, PBE relaxation, 3 runs (12 atoms, spin-polarised, 2 steps): from 4.5 min (144 k-points) to 8.9 min (384 k-points) on 16 vCPUs (AMD EPYC), summing to 20 min.", "VASP, PBE relaxation, 3 runs (24 atoms, spin-polarised, 2 steps): from 14 min (80 k-points) to 34 min (192 k-points) on 32 vCPUs (AMD EPYC), summing to 65 min.", "VASP, PBE single point with band energies (12 atoms, 384 k-points, bands at 180 k-points, spin-polarised): 8.2 min on 16 vCPUs (AMD EPYC).", "Together these used 116 vCPU-hours."]}}